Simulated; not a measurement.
{"formula": "Zr2Ta3Fe", "space_group": "P6_3/mmc", "property": "magnetocrystalline anisotropy and orbital moments", "method": {"name": "r²SCAN with spin–orbit coupling, in the projected form, by second variation, summed by tetrahedra", "program": "dft", "known_error": "On 20 ferromagnetic metals in our tests, given their measured structures and orders, it had the measured easy direction for 16 and the anisotropy constant within a factor of two for 10, but another order can reverse its sign. r²SCAN has no unique form for spins that can tilt. On 60 random magnets with small cells, in the DFT code but with smearing, older PAW data and coarser k-meshes, the spin–orbit part in its multicollinear form, which we trust less, differed from the projected form's by a median of 21%, and had the other sign for 6. In the projected form, second variation came within 10% of self-consistent runs for 56 of the 58 of those that had both."}, "notes": ["With so heavy an element, second variation can be a third off a self-consistent result.", "The anisotropy is for 0 K, and includes the dipolar energy. We haven't tested the orbital moments against measurements.", "The remaining notes are on the crystal's structure and ground state.", "r²SCAN puts the magnetic metals Cr, Fe and Co too low in energy beside many of their compounds, so one that has been made can seem unstable, most of all where that element is among its competing phases.", "r²SCAN can give a metal moments that are too large, or that the real one lacks, and can choose the wrong order."], "structure": {"cell": {"a": 5.623, "c": 8.221}, "sites": [["Zr", "4f", "1/3", "2/3", 0.0622], ["Ta", "6h", 0.8339, 0.6678, 0.25], ["Fe", "2a", 0, 0, 0]], "relaxed_in": "r²SCAN", "starting_structure": "a calculated one from the Alexandria database"}, "values": {"anisotropy_constant_MJ_per_m3": -1.72, "anisotropy_energy_meV_per_magnetic_atom": -1.2, "easy_plane_at_right_angles_to": "c", "direction_is_clear_of_the_k_point_error": true, "orbital_moments_μB": {"spins along c": {"Zr": -0.017, "Ta": -0.019, "Fe": 0.03}, "spins along a": {"Zr": -0.028, "Ta": -0.008, "Fe": 0.036}}}, "ground_state": {"method": "r²SCAN", "program": "dft", "energy_above_hull_meV_per_atom": 23, "magnetic_order": "ferrimagnetic"}, "notes_on_the_results": {"notes": ["Spin–orbit coupling is added to the collinear state by second variation. In r²SCAN the spin moments within atomic spheres are Zr −0.14, Ta −0.15, Fe 1.60 μB.", "The spins lie in the plane at right angles to c. Along c they cost 1.21 meV per magnetic atom more, so K = −1.72 MJ/m³, to within about 0.10 from the k-points and how they are summed.", "In meV per magnetic atom, the energy along a less that along c is made of −1.07 from spin–orbit coupling in second variation with smearing, −0.14 from removing the smearing and +0.00 from the dipolar fields between the atoms (without a sample's shape). Half the change in each element's spin–orbit energy is Zr +0.60, Ta −1.55, Fe +0.06. That splits what two elements cause together equally between them, and would add up to the first part if second order were exact.", "Orbital moments are means over a site's atoms, projected on orthogonalised (Löwdin) atomic orbitals, in second variation, and positive where parallel to the atom's spin.", "The dipolar part is summed over the spin density of the run without spin–orbit coupling. It leaves out each atom's field on itself, taking an atom to be all the points that lie nearest to it.", "In its projected form, r²SCAN sees the spin density only along the direction that is being tested, so a tilt of the spins away from that direction has no exchange field.", "The finest k-mesh has 6,615 points. The directions' energies are summed on it by tetrahedra, which have no smearing but converge more slowly with the k-mesh. The density, the spin and orbital moments and the elements' shares have a Gaussian smearing of 0.1 eV. The PAW data and the cutoff, of 561 eV, are the defaults of the DFT code."]}, "run_times": {"this_property": ["r²SCAN single point (12 atoms, 245 k-points, spin-polarised): 42 s on 4 vCPUs (Intel Xeon).", "NumPy and SciPy, dipolar sum over the spin density: 10 s on 4 vCPUs (Intel Xeon).", "r²SCAN single point with force-theorem magnetic anisotropy, continued from the converged state, 2 runs (12 atoms, 245 k-points, spin-polarised): 6.2 min (1,960-point k-mesh for the non-self-consistent bands) and 19 min (6,615-point k-mesh for the non-self-consistent bands) on 4 vCPUs (Intel Xeon).", "Together these used 1.7 vCPU-hours."]}}